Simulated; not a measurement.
{"formula": "C11H6O3", "space_group": "C2/c", "property": "relaxed structure and formation energy", "method": {"name": "r²SCAN+rVV10", "program": "dft", "known_error": "On molecular and organic crystals with hydrogen in our tests, none with a Hubbard U, it put 14 formation energies 0.1 eV per atom below their measured enthalpies, and made volumes 5% too small, on average. Its competing phases and elements may have used any of our builds. Put on one zero, their energies agreed within 0.13 meV per atom in nine of ten, but about one magnetic run in fifty ended in another state."}, "notes": ["The hull is built from a list of measured and predicted phases of these elements, in the same method. Most of those were relaxed by a learned potential and then loosely by DFT, which in a few left the potential's cell as it was.", "The formation energy leaves out zero-point energy, which matters with so much hydrogen.", "The cohesive energy is relative to free atoms, and not to free molecules.", "An organic compound can lie far above the hull and still keep, since its bonds change only over high barriers.", "The groups are judged by their atoms' distances, and leave out bonds to metals.", "A label such as C1 counts that element's sites, in the structure's order.", "The formation energy is relative to graphite, H₂ molecules and O₂ molecules.", "Our list of phases has no other structure of this formula, so none was compared.", "In a crystal of molecules, the gap in r²SCAN+rVV10 was typically 35 to 45% narrower than by G₀W₀ in our tests."], "structure": {"cell": {"a": 11.031, "b": 8.026, "c": 18.704, "beta": 105.98}, "sites": [["C", "8f", 0.0337, 0.1421, 0.1158], ["C", "8f", 0.0377, 0.3322, 0.8706], ["C", "8f", 0.0607, 0.2314, 0.0576], ["C", "8f", 0.0627, 0.3178, 0.9468], ["C", "8f", 0.1018, 0.1877, 0.1848], ["C", "8f", 0.1067, 0.4533, 0.8453], ["C", "8f", 0.1486, 0.3581, 0.0693], ["C", "8f", 0.1512, 0.4166, 0.9974], ["C", "8f", 0.1945, 0.445, 0.3943], ["C", "8f", 0.2181, 0.4622, 0.4708], ["C", "8f", 0.2172, 0.4046, 0.1423], ["H", "8f", 0.0365, 0.0453, 0.3916], ["H", "8f", 0.031, 0.2536, 0.6671], ["H", "8f", 0.0934, 0.469, 0.7861], ["H", "8f", 0.0974, 0.128, 0.2359], ["H", "8f", 0.2136, 0.1155, 0.4911], ["H", "8f", 0.2443, 0.3508, 0.3719], ["O", "8f", 0.0069, 0.205, 0.9841], ["O", "8f", 0.1886, 0.3108, 0.1986], ["O", "8f", 0.2036, 0.0132, 0.3389]], "relaxed_in": "r²SCAN+rVV10", "before_relaxation": {"source": "a measured one from the Crystallography Open Database", "space_group": "C2/c", "cell": {"a": 11.119, "b": 8.209, "c": 18.856, "beta": 105.79}, "sites": [["C", "8f", 0.0394, 0.1472, 0.1176], ["C", "8f", 0.039, 0.335, 0.8729], ["C", "8f", 0.0654, 0.2356, 0.059], ["C", "8f", 0.0652, 0.3207, 0.9487], ["C", "8f", 0.1063, 0.1919, 0.1852], ["C", "8f", 0.106, 0.4541, 0.8472], ["C", "8f", 0.151, 0.3596, 0.0699], ["C", "8f", 0.1526, 0.4177, 0.9981], ["C", "8f", 0.1926, 0.4459, 0.3951], ["C", "8f", 0.2176, 0.4628, 0.4711], ["C", "8f", 0.2199, 0.4056, 0.1427], ["H", "8f", 0.0209, 0.0624, 0.3904], ["H", "8f", 0.0209, 0.2677, 0.6596], ["H", "8f", 0.0923, 0.4675, 0.7955], ["H", "8f", 0.093, 0.1346, 0.2262], ["H", "8f", 0.2229, 0.105, 0.4964], ["H", "8f", 0.2354, 0.3647, 0.3755], ["O", "8f", 0.0108, 0.2084, 0.986], ["O", "8f", 0.1925, 0.315, 0.1988], ["O", "8f", 0.2022, 0.012, 0.3397]]}}, "values": {"formation_energy_eV_per_atom": -0.207, "energy_above_hull_meV_per_atom": 274, "cohesive_energy_eV_per_atom": 5.57, "band_gap_eV": 2.92, "gap_is_direct": true, "least_direct_gap_eV": 2.92, "density_g_per_cm3": 1.55, "volume_Å3_per_atom": 9.95, "magnetic_order": "none", "covalent_groups_of_non_metals_per_formula_unit": {"C11H6O3": 1}, "dimensions_of_bonding": 0, "is_polar": false, "nearest_neighbours_Å": {"C–H": 1.08, "C–O": 1.22, "C–C": 1.35}, "neighbours": {"C1, C2, C6, C9 and C10": "1 H at 1.08 Å and 2 C at 1.35 to 1.40 Å (C–C–C 115 to 122°)", "C3 and C4": "1 O at 1.36 to 1.39 Å and 2 C at 1.38 to 1.40 Å", "C5": "1 H at 1.08 Å, 1 O at 1.35 Å and 1 C at 1.35 Å (O–C–C 124°)", "C7 and C8": "3 C at 1.38 to 1.43 Å", "C11": "2 O at 1.22 and 1.40 Å and 1 C at 1.42 Å", "H1, H2, H3, H4, H5 and H6": "1 C at 1.08 Å", "O1 and O2": "2 C at 1.35 to 1.40 Å (106 to 123° apart)", "O3": "1 C at 1.22 Å"}, "lowest_mixture_of_other_formulas": [{"formula": "C", "share_of_atoms": 0.55}, {"formula": "H2O", "space_group": "R-3", "share_of_atoms": 0.45, "formation_energy_eV_per_atom": -1.067, "structure_is_from": "the Materials Project"}], "energy_above_that_mixture_meV_per_atom": 274}, "measured": ["Measured at 110 K: a = 11.119 Å, b = 8.209 Å, c = 18.856 Å and β = 105.79° (Burns et al., Dalton transactions, 2010; COD 7030432). The relaxed volume is 3.9% smaller. In the measured cell, the relaxed fractional coordinates put every atom but H within 0.08 Å of its measured place, and every H within 0.22 Å. A measured place of H is often rough, above all where it was found with X-rays, which hardly see H and put it too near the atom that it is bonded to."], "notes_on_the_results": {"notes": ["DFT reaches this structure both by itself and after a learned potential has taken the relaxation's first steps. No distortion of lower symmetry was looked for, except any that an order of spins or orbitals brings, so the crystal may be unstable against one.", "The strongest bonds, judged by their lengths, form separate C₁₁H₆O₃ groups, and the shortest contact between those is H–H at 2.13 Å. Between atoms other than H it is C–O at 3.12 Å.", "No moments survive from a start with parallel spins.", "The band gap is direct, at Γ."]}, "run_times": {"relaxation_and_ground_state": ["The learned potential PET-MAD, first guess at the structure, which DFT may not use (80 atoms): 30 s on 4 vCPUs (AMD EPYC).", "r²SCAN+rVV10 single point, 2 runs (80 atoms, 15 k-points, spin-polarised): 9 to 11 s each on 16 vCPUs (AMD EPYC).", "r²SCAN+rVV10 relaxation, 3 runs (80 atoms): from 14 s (9 k-points, 12 steps) to 52 s (15 k-points, 17 steps) on 16 vCPUs, summing to 1.9 min.", "r²SCAN+rVV10 single point with band energies, 4 runs (80 atoms, 15 k-points): from 9 s (bands at 15 k-points) to 41 s (bands at 47 k-points) on 16 vCPUs, summing to 72 s.", "Together these used 58 vCPU-minutes."]}}